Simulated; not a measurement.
{"step": "Ti(N(CH3)2)2(Cp)* → Ti(N(CH3)2)(Cp)* + N(CH3)2*", "abbreviations": {"Cp": "cyclopentadienyl, C5H5"}, "face": "γ-TiAl(110)", "about": "Part of a network of reactions for the thermal atomic layer deposition of TiAl on itself. The slab was cut from the crystal at rev-vdW-DF2's lattice (a = 2.808, c = 4.064 Å), and is 8.4 Å thick, with its lowest 57% of atoms held and Al outermost. Its indices are those of the usual four-atom cell, whose a is √2 times that one. In rev-vdW-DF2 it had the lowest surface energy, by only 1 to 3%, of 8 endings of 5 low-index faces that aren't polar, each in its smallest cell, at chemical potentials midway between those of the film's equilibria with its two neighbouring solids. In rev-vdW-DF2's tests of this slab with Cl, CO and an adatom, a finer k-mesh than the energies' moved an energy of adsorption by up to 0.02 eV (1.3%), a wider cell (where the site was the same) by 0.02 eV (1.4%), and more held layers by 0.09 eV (6.0%), where the percentages are of those energies' mean size. The film is taken to be this form of the crystal, though it may grow in another, or be amorphous. The clean slab has no moment in rev-vdW-DF2, but r²SCAN+rVV10 has a magnetic state that is 5 meV an atom lower, which isn't used.", "method": "Plane-wave PAW DFT in our DFT code. rev-vdW-DF2 made the structures and vibrations, from starts that learned potentials proposed, and r²SCAN+rVV10, optB88-vdW and RPBE are single points on those structures. optB88-vdW is close kin to rev-vdW-DF2, so their agreement shows little, and RPBE has no dispersion, so it binds large fragments too weakly. A star marks what is adsorbed. Each fragment is alone in its cell on a clean face, where a film that grows is crowded and rough. Energies are electronic, with no zero-point energy unless they say so. The slab is Al64Ti48, with its lowest 64 atoms held, in a cell of 1.83 nm² by 27.5 Å, with a dipole correction. Its k-mesh is 2×2 shifted for structures and 2×2 shifted for energies, which are extrapolated from a Gaussian smearing of 0.2 eV. Each energy had a search for lower electronic states. rev-vdW-DF2's also tested for a magnet, and the other methods have spin only where it found one. Wavenumbers are with the slab held still, so by the reduced mass the stretch of a bond to one of its atoms is too low, by up to about half where that atom is much the lighter. Reactants and products are each at their lowest found, and apart, from runs that aren't among those timed here. Atoms count as bonded within 1.22 times the sum of their covalent radii plus 0.1 Å, and hollows of different stacking aren't told apart.", "search": "The learned potential PET-MAD began 18 scans and 40 guesses with the bonds half made, and refined the lowest, which it also tried at 24 other places. Another learned potential climbed from 32 copies of the lowest tops. DFT tried 3 of the lowest paths, and a lower one may exist. Moves between sites and conformers are taken to be faster than the step. One calculator jumped between all these structures, which is the likely cause of any warning on its trajectory's energy.", "known_errors": ["Against 15 barriers of small molecules on Ru, Rh, Ir and NiAl, derived from measurements (three are those of functionals that match molecular beams, one of them RPBE), the mean absolute error was 0.41 eV (46% of the mean size) in rev-vdW-DF2, 0.50 (55%) in r²SCAN+rVV10, 0.35 (39%) in optB88-vdW and 0.16 (18%) in RPBE. On average rev-vdW-DF2 put the 7 from the gas 0.56 eV (77%) too low, the 5 splittings on the surface 0.29 eV (31%) too low and the 3 recombinations 0.28 eV (22%) too high. In rev-vdW-DF2, 29 differences between them of over 0.2 eV (0.87 on average) were 58% off, and 86% had the right sign. So rev-vdW-DF2 missed our pass mark (0.2 eV and 25%, with differences under 50% off and 85% right in sign). RPBE met it. Trends between faces are barely tested. No measured case had a halogen, a precursor or a large ligand, or was on Mo or a silicide.", "In all 26 whole reactions that were checked against tabulated enthalpies (of metal halides, carbonyls and RuO₄), all four methods put the way from the gaseous precursor to the film too far uphill, by a mean 1.6 to 1.9 eV a molecule (47% to 57% of the mean size). Their spread doesn't show this error, and how it's shared among the steps is unknown.", "A random 162 steps were searched again on PET-MAD alone, about three times as hard and from another seed. In rev-vdW-DF2 its top was over 0.1 eV lower (about 14% of a typical barrier) in 24, and that much higher in 11. Only 10 of the lower ones were converged saddles that lead to the products, and those were at most 0.5 eV lower.", "As a test of the program alone, VASP made r²SCAN+rVV10 single points on the same structures for 1099 steps of smaller fragments without spin. Its barriers differed from our DFT code's by a mean 0.004 eV (0.6% of their mean size), and by at most 0.03."], "outcome": "The top is a saddle that was converged on DFT's forces, with a negative curvature along its mode. DFT relaxations from its two sides gave the structures before and after it. Those could stop at 0.05 eV/Å, so either may be a shelf and no true minimum.", "top_above_the_reactants_eV": {"rev-vdW-DF2": 0.6, "r²SCAN+rVV10": 0.71, "optB88-vdW": 0.59, "RPBE": 0.39, "range": "0.32 eV, 56% of their mean size (0.12 eV without RPBE)"}, "reaction_energy_eV": {"rev-vdW-DF2": -0.3, "r²SCAN+rVV10": -0.26, "optB88-vdW": -0.28, "RPBE": -0.54, "range": "0.28 eV, 81% of their mean size (0.04 eV without RPBE)", "signs": "agree"}, "rates": {"about": "By transition-state theory, at kT/h over the highest in free energy of the top and the two sides, with no tunnelling, diffusion or count of equivalent paths. Where two fragments meet, a constant is per site, and is to be multiplied by both coverages. The adsorbate's atoms vibrate harmonically on a rigid slab, with imaginary modes and those under 50 cm⁻¹ raised to that, which understates the entropy of what is loosely bound.", "°C": [200, 300, 400], "forward": {"rev-vdW-DF2_zero_point_change_to_the_top_eV": -0.06, "rev-vdW-DF2_prefactor_over_the_top_at_300_°C_per_s": "1.0e+13", "log10_rate_constant_per_s": {"rev-vdW-DF2": [7.3, 8.3, 9.0], "r²SCAN+rVV10": [6.0, 7.3, 8.2], "optB88-vdW": [7.3, 8.4, 9.1], "RPBE": [9.5, 10.1, 10.6], "range": [3.5, 2.8, 2.4], "range_without_RPBE": [1.3, 1.1, 0.9]}}, "backward": {"rev-vdW-DF2_zero_point_change_to_the_top_eV": -0.02, "rev-vdW-DF2_prefactor_over_the_top_at_300_°C_per_s": "2.5e+12", "log10_rate_constant_per_s": {"rev-vdW-DF2": [3.0, 4.6, 5.8], "r²SCAN+rVV10": [2.2, 4.0, 5.2], "optB88-vdW": [3.3, 4.9, 6.0], "RPBE": [2.7, 4.4, 5.6], "range": [1.1, 0.9, 0.8], "range_without_RPBE": [1.1, 0.9, 0.8]}}}, "in_rev-vdW-DF2": {"apart": {"Ti(N(CH3)2)2(Cp)*": "Ti to 4 Al and 1 Ti; N to 1 Al (×2)", "Ti(N(CH3)2)(Cp)*": "Ti to 4 Al and 1 Ti; N to 1 Al", "N(CH3)2*": "N to 2 Al"}, "along_the_path": {"before": {"eV_against_the_top_on_the_structures_mesh": -0.6, "parting_Ti1–N6_Å": 2.3, "bonded": "Ti to 4 Al and 1 Ti; N to 1 Al (×2)"}, "top": {"eV_against_the_top_on_the_structures_mesh": 0.0, "parting_Ti1–N6_Å": 3.83, "bonded": "Ti to 4 Al and 1 Ti; N to 1 Al (×2)"}, "after": {"eV_against_the_top_on_the_structures_mesh": -0.34, "parting_Ti1–N6_Å": 3.96, "bonded": "Ti to 4 Al and 1 Ti; N to 2 Al; N to 1 Al"}}, "at_the_top": {"bonds_to_the_slab_Å": {"Ti1–Al(s)": [2.76, 2.85, 3.03, 3.07], "Ti1–Ti(s)": [2.85], "N6–Al(s)": [1.92], "N15–Al(s)": [1.96]}, "own_bonds_Å": {"C2–N6": 1.46, "N6–C7": 1.46, "Ti1–N15": 2.22, "C11–N15": 1.47, "N15–C16": 1.47, "Ti1–C20": 2.38, "Ti1–C22": 2.37, "C20–C22": 1.42, "Ti1–C24": 2.39, "C22–C24": 1.42, "Ti1–C26": 2.43, "C24–C26": 1.41, "Ti1–C28": 2.42, "C20–C28": 1.42, "C26–C28": 1.42}, "bader_charge_e": -0.97, "bader_charges_e": {"Ti1": 1.19, "C2": 0.32, "N6": -1.37, "C7": 0.31, "C11": 0.3, "N15": -1.35, "C16": 0.3, "C20": -0.15, "C22": -0.13, "C24": -0.15, "C26": -0.14, "C28": -0.21}, "work_function_eV": {"clean": 4.27, "with_it": 3.75}, "d_band_centre_of_the_bonded_atoms_when_clean_eV": 1.13, "moment_of_the_cell_μB": 0.93, "largest_move_of_a_slab_atom_Å": 0.31, "wavenumbers_cm-1": "76i 69 77 79 84 115 125 138 149 171 177 201 206 218 238 244 253 259 268 281 294 312 344 358 433 484 489 585 587 763 777 800 824 827 875 878 899 919 998 1006 1019 1028 1048 1056 1065 1069 1098 1105 1120 1122 1125 1197 1207 1243 1354 1360 1377 1381 1400 1405 1412 1414 1418 1423 1428 1430 1432 1444 1446 1455 2841 2847 2871 2875 2880 2888 2917 2930 2961 2975 2992 3040 3072 3118 3135 3146 3159", "structure_Å": "Ti1 0.00 0.00 1.59; C2 0.53 4.58 2.57; H3 0.70 4.20 3.60; H4 0.22 5.64 2.67; H5 1.49 4.56 2.03; N6 -0.47 3.79 1.88; C7 -1.65 3.69 2.74; H8 -1.45 3.09 3.65; H9 -1.96 4.70 3.09; H10 -2.50 3.24 2.21; C11 -2.88 0.43 2.81; H12 -3.94 0.12 2.85; H13 -2.83 1.39 2.28; H14 -2.53 0.57 3.84; N15 -2.08 -0.58 2.09; C16 -2.30 -1.88 2.75; H17 -1.75 -2.68 2.24; H18 -3.38 -2.14 2.74; H19 -1.97 -1.85 3.81; C20 0.87 1.02 3.56; H21 0.60 2.04 3.83; C22 0.20 -0.16 3.95; H23 -0.70 -0.20 4.56; C24 0.89 -1.28 3.40; H25 0.62 -2.32 3.51; C26 2.01 -0.78 2.70; H27 2.74 -1.38 2.16; C28 2.00 0.64 2.79; H29 2.80 1.31 2.47; Ti(s) -0.02 0.32 -1.23; Al(s) -2.38 -0.60 0.15; Al(s) 2.30 1.19 0.01; Al(s) -0.06 -2.25 0.00; Al(s) 0.00 2.79 0.31"}}, "notes": ["Whatever has over nine atoms other than H is in a wider cell than the rest. Each energy is taken against its own cell's clean slab."], "doubts": ["Some of these results are doubtful; see the notes after them."], "notes_on_the_results": {"doubts": ["Ti(N(CH3)2)(Cp)* has a moment, but r²SCAN+rVV10 would make the whole slab a magnet. So that method ran without spin, and its energy includes rev-vdW-DF2's change with spin, of -0.02 eV.", "Ti(N(CH3)2)(Cp)* has a moment in RPBE that differs from rev-vdW-DF2's by over 2 μB, so that energy may include the slab's own magnetism.", "The top has a moment, but r²SCAN+rVV10 would make the whole slab a magnet. So that method ran without spin, and its energy includes rev-vdW-DF2's change with spin, of -0.05 eV.", "The top has a moment in RPBE that differs from rev-vdW-DF2's by over 2 μB, so that energy may include the slab's own magnetism.", "The top had the program's warning on its electronic state: unconfirmed state."]}, "run_times": ["a search for a fragment's poses with the learned potential PET-MAD (141 atoms): 1,614 s on 16 vCPUs (AMD EPYC).", "a search for a step's saddles with the learned potential PET-MAD (141 atoms): 5,565 s on 16 vCPUs (Intel Xeon).", "rev-vdW-DF2 search for a saddle and its ends in our DFT code, with the learned potential PET-MAD choosing the steps, 2 runs (141 atoms): 1,225 to 2,451 s each on 16 vCPUs (AMD EPYC).", "rev-vdW-DF2 relaxation of a slab in our DFT code (112 atoms): 58 s on 16 vCPUs (AMD EPYC).", "rev-vdW-DF2 single point on a slab in our DFT code, with a search for lower electronic states, 4 runs (112 to 141 atoms): 32 to 1,370 s each on 16 vCPUs (AMD EPYC, Intel Xeon).", "r²SCAN+rVV10 single point on a slab in our DFT code, with a search for lower electronic states, 2 runs (112 to 141 atoms): 96 to 161 s each on 16 vCPUs (AMD EPYC).", "optB88-vdW single point on a slab in our DFT code, with a search for lower electronic states, 2 runs (112 to 141 atoms): 53 to 787 s each on 16 vCPUs (AMD EPYC).", "RPBE single point on a slab in our DFT code, with a search for lower electronic states, 2 runs (112 to 141 atoms): 35 to 1,283 s each on 16 vCPUs (AMD EPYC, Intel Xeon).", "searches for saddles and their ends with a learned potential, and not DFT (141 atoms): 22 s on one shared H100.", "rev-vdW-DF2 force constants of an adsorbate by finite differences in our DFT code, 5 runs (141 atoms): 1,357 to 6,682 s each on 16 vCPUs (AMD EPYC, Intel Xeon)."]}